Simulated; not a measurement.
{"formula": "ErSI", "space_group": "Pmmn", "property": "refractive index and optical absorption", "method": {"name": "r²SCAN+rVV10 by independent particles, moved to HSE06's gap, without excitons, local fields, phonons or spin–orbit coupling", "program": "our DFT code", "known_error": "We have no test with 4f electrons held in the core, and in our tests on 54 other crystals with direct gaps over 1.2 eV, it missed the refractive index measured below the gap by 3% on average."}, "notes": ["Local fields would lower the index and the absorption most for light polarised perpendicular to its layers. In our tests on four layered semiconductors, that index less the one within the layers was 0.2 to 0.6 too high, so a large birefringence may be half the real one, and a small one many times too small or of the wrong sign. If p, d or f levels of I form a band edge, spin–orbit coupling mixes them, which can brighten a weak or forbidden transition, though not one that parity forbids, and can shrink the spread between polarisations. The 4f electrons of Er are held in the core, so every transition from or to them is missing, and the real crystal can absorb light below these onsets.", "The onsets share the error of HSE06's gap. In our tests on six semiconductors with 4f electrons in the core, HSE06's gap was narrower than the measured one, mostly an edge of absorption, by 0.35 eV on average and by up to 0.6.", "The remaining notes are on the crystal's structure and ground state.", "Er is calculated as trivalent, with its 4f electrons held in the core, so their moment and levels are left out. Its PAW file is pslibrary's, regenerated with an added f projector that was set by agreement with VASP.", "The gap in r²SCAN+rVV10 is usually too narrow, but the 4f levels that are left out, above all Pr's and Tb's, can really lie inside a wide gap, and make the real one narrower still.", "With spin–orbit coupling a gap in r²SCAN+rVV10 is usually too narrow, so it needn't be nearer the real one than the gap without.", "The ground state's values with spin–orbit coupling are our DFT code's without it, plus the changes that VASP finds in r²SCAN, since our DFT code can't add it with our PAW files that hold 4f electrons in the core."], "caution": "Some of these results are doubtful; see the notes after them.", "values": {"refractive_index_at_long_wavelengths": 2.18, "electronic_permittivity": 4.76, "refractive_index_at_589_nm": 2.29, "refractive_index_at_589_nm_by_polarisation": {"along a": 2.35, "along b": 2.27, "along c": 2.23}, "birefringence_at_long_wavelengths": 0.094, "birefringence_at_589_nm": 0.12, "abbe_number": 15, "onset_of_direct_absorption_at_1_per_μm_eV": 3.81, "onset_above_band_gap_eV": 0.35, "onset_of_direct_absorption_at_10_per_μm_eV": 4.01, "direct_absorption_at_589_nm_per_μm": 0, "efficiency_of_an_ideal_solar_cell_0.5_μm_thick_by_direct_absorption_percent": 0.3}, "structure": {"origin_choice": 2, "cell": {"a": 4.11, "b": 5.286, "c": 9.118}, "sites": [["Er", "2a", 0.25, 0.25, 0.12], ["S", "2b", 0.25, 0.75, 0.073], ["I", "2b", 0.25, 0.75, 0.6405]], "relaxed_in": "r²SCAN+rVV10", "starting_structure": "a calculated one, made by putting other elements into a structure from the Materials Project or the Crystallography Open Database and relaxing it with the learned potential PET-OMat"}, "ground_state": {"method": "r²SCAN+rVV10", "program": "our DFT code", "energy_above_hull_meV_per_atom": 0, "magnetic_order_without_4f_moments": "none"}, "notes_on_the_results": {"notes": ["Every transition is moved up by 0.54 eV, which makes the least direct gap 3.46 eV, as in HSE06. That is also its band gap.", "The transition across r²SCAN+rVV10's least direct gap, at Γ, is forbidden or nearly so: its Kane energy 2|p|²/m is under 0.01 eV. The first transition at that point whose mean Kane energy is 1 eV or more lies 0.32 eV higher.", "Direct absorption that is under 1 per μm, but can still matter in a thick piece, begins at the least direct gap of 3.46 eV.", "Some polarisation reaches 1 per μm at 3.78 eV, and at 3.93 eV all of them do, a spread of 0.16 eV. By axis, it is first reached at 3.92 eV along a, 3.78 eV along b and 3.93 eV along c.", "Up to 10 eV, the mean ε₂, smoothed by 0.1 eV, has peaks of 6.5 at 4.6 eV, 5.8 at 5.9 eV and 7.3 at 7.9 eV.", "Spin–orbit coupling, which is left out, narrows the least direct gap by an estimated 0.19 eV, and may move the onsets by as much.", "The remaining notes are on the crystal's structure and ground state.", "Learned potentials relaxed some other structures of this formula and put them higher, and DFT didn't calculate them, so one may still be lower.", "The ground state's band edges weren't searched for again with spin–orbit coupling, so its gap with that may be too wide."]}, "run_times": {"this_property": ["Our DFT code, HSE06 single point with band energies (6 atoms, 64 k-points, bands at 4 k-points): 67 s on 16 vCPUs (Intel Xeon).", "Our DFT code, r²SCAN+rVV10 single point with independent-particle optics (6 atoms, 80 k-points, 40-point k-mesh for the optics, 79 bands, k·p interpolation between the k-points): 68 s on 4 vCPUs (Intel Xeon).", "Our DFT code, r²SCAN+rVV10 single point with independent-particle optics (6 atoms, 80 k-points, 1 k-point for the optics, 25 empty bands): 26 s on 4 vCPUs (Intel Xeon).", "Together these used 24 vCPU-minutes."]}}